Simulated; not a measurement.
{"formula": "Ba2PtHfO6", "space_group": "Fm-3m", "property": "Seebeck coefficient against doping and temperature", "of": {"carriers": "holes"}, "method": {"name": "Boltzmann equation at a constant relaxation time, on r²SCAN's bands with spin–orbit coupling", "program": "The DFT code and BoltzTraP2 26.3.1", "known_error": "In our only tests with gaps over 1 eV in r²SCAN, on three oxides and TiCoSb, whose gaps reach 2.2 eV, it fell short of all 14 measured coefficients, typically by a third."}, "notes": ["BoltzTraP2 interpolated the bands from 201 k-points that symmetry leaves distinct, and misses further points near the edges by about 1 meV.", "Each mass is that of one parabolic band with as many holes and the same conductivity or Seebeck coefficient.", "While one sign of carrier conducts, the coefficient depends on how the relaxation time changes with energy, and not on its length. The second set of values has scattering in proportion to the density of states, which in doped crystals missed measurements by more, nearly always falling short, and sometimes had the wrong sign.", "Doping only moves the Fermi level in the static crystal's bands, which is crude at 10²¹ per cm³. Phonon drag and polarons are left out, and whether the crystal can be so doped or so heated isn't calculated.", "The remaining notes are on the crystal's structure and ground state.", "In our tests on compounds of Rh, Ir, Pd, Pt or Au with oxygen or a halogen, the gap in r²SCAN was typically 30 to 50% narrower than HSE06's, which may itself be too wide.", "With spin–orbit coupling a gap in r²SCAN is usually too narrow, so it needn't be nearer the real one than the gap without."], "caution": "Some of these results are doubtful; see the notes after them.", "structure": {"cell": {"a": 8.187}, "sites": [["Ba", "8c", 0.25, 0.25, 0.25], ["Pt", "4a", 0, 0, 0], ["Hf", "4b", 0.5, 0.5, 0.5], ["O", "24e", 0.2474, 0, 0]], "relaxed_in": "r²SCAN", "starting_structure": "a calculated one from the Alexandria database"}, "values": {"net_doping_per_cm3": [1e+18, 1e+19, 1e+20, 1e+21], "seebeck_coefficient_microvolt_per_K": {"300 K": [703, 505, 309, 133], "600 K": [782, 584, 386, 192], "900 K": [816, 618, 419, 222]}, "seebeck_coefficient_with_scattering_by_density_of_states_microvolt_per_K": {"300 K": [641, 443, 250, 87], "600 K": [744, 546, 349, 168], "900 K": [800, 602, 405, 215]}, "conductivity_over_relaxation_time_1e18_per_ohm_m_s": {"300 K": [0.01, 0.1, 1.0, 9.2], "600 K": [0.0084, 0.084, 0.83, 7.8], "900 K": [0.0071, 0.071, 0.71, 6.7]}, "fermi_level_below_the_valence_band_top_eV": {"300 K": [-0.15, -0.09, -0.03, 0.05], "600 K": [-0.35, -0.24, -0.12, 0.02], "900 K": [-0.58, -0.4, -0.22, -0.03]}, "conductivity_mass_in_electron_masses": {"300 K": [2.7, 2.7, 2.8, 3.1], "600 K": [3.4, 3.4, 3.4, 3.6], "900 K": [4.0, 4.0, 4.0, 4.2]}, "seebeck_mass_in_electron_masses": {"300 K": [5.1, 5.1, 5.1, 5.2], "600 K": [4.7, 4.7, 4.7, 4.5], "900 K": [4.1, 4.1, 4.0, 3.9]}, "highest_power_factor_over_relaxation_time_1e10_W_per_m_K2_s": {"300 K": 16, "600 K": 29, "900 K": 33}, "doping_at_that_power_factor_per_cm3": {"300 K": 8e+20, "600 K": 1e+21, "900 K": 1e+21}, "seebeck_coefficient_at_that_power_factor_microvolt_per_K": {"300 K": 149, "600 K": 192, "900 K": 222}, "gap_of_these_bands_eV": 2.01}, "ground_state": {"method": "r²SCAN", "program": "dft", "energy_above_hull_meV_per_atom": 0, "magnetic_order": "none"}, "notes_on_the_results": {"notes": ["The bands have a gap of 2.01 eV, against a gap of 2.11 eV without spin–orbit coupling.", "Within 0.3 eV of their top, the valence bands have maxima at X (3 valleys). Valleys with a barrier of under 15 meV between them count as one.", "The highest power factor is sought among the dopings of 10¹⁷ to 10²¹ per cm³ that give the coefficient the carriers' own sign, and leave the Fermi level within 0.5 eV of the gap. At 600 and 900 K it is still rising at one of those limits."]}, "run_times": {"this_property": ["r²SCAN+SOC single point with band energies (10 atoms, 4×4×4 k-mesh, bands at 20 k-points): 13 s on 4 vCPUs (AMD EPYC).", "r²SCAN+SOC single point with band energies, 2 runs (10 atoms, 4×4×4 k-mesh): 11 s (bands at 91 k-points) and 21 s (bands at 122 k-points) on 16 vCPUs (AMD EPYC).", "BoltzTraP2, band interpolation and Boltzmann transport (10 atoms, 5 bands, 201 irreducible k-points): 5 s on 4 vCPUs (Intel Xeon).", "BoltzTraP2, band interpolation and search for valleys (10 atoms, 5 bands, 201 irreducible k-points): 3 s on 4 vCPUs (Intel Xeon).", "Together these used 9.9 vCPU-minutes."]}}